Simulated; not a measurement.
{"series": "H going under IrSi(011)", "what_changes": "the coverage", "about": "These values are gathered from the members' own records, and the series may have further members that aren't given here. A pair of members is compared in the methods that have both. The methods disagree on it if two put it in opposite orders, each by more than any stated margin, and it's otherwise too close to tell if one is within that margin. Signs are counted likewise. A percentage is null where the mean size is within the margin. Agreement between methods doesn't show that they're right.", "quantities": [{"quantity": "the shallow state's energy over that on the face, in eV", "methods_and_checks": ["Plane-wave PAW DFT in VASP 6.6.1, with its usual datasets at 450 eV. rev-vdW-DF2 made the structures, from the proposals of the learned potential PET-MAD. RPBE, BEEF-vdW and r²SCAN+rVV10 are single points on those, with all lengths scaled to each one's own lattice. The face is an ideal one, in a small cell with no other defect, and energies are electronic unless they say otherwise. The shallow zone is the first 2 to 3 Å under the face, and the deep one the next as many. The values are for one atom going under, while any others stay on the face. Our check against measurements, mostly quoted ones, had only lone atoms in pure metals, with no halogen and only two on a lattice site. It added the interstitials' zero-point energies. For the deepest H's energy against the enthalpy of solution in the bulk, in 14 cases (H), rev-vdW-DF2 was off by a mean 0.11 eV (24% of their mean size), and by 21% in the changes between them, which met our mark. The first figure is 42% in RPBE, 52% in BEEF-vdW and 23% in r²SCAN+rVV10. For the face's state against the deepest, beside the enthalpy of segregation, in 15 cases (C, S, Si and H), rev-vdW-DF2 was off by a mean 0.29 eV (23% of their mean size), and by 56% in the changes between them, which missed our mark. The first figure is 25% in RPBE, 25% in BEEF-vdW and 30% in r²SCAN+rVV10. Those on a lattice site were off by 0.70 eV (50%) and 0.75 eV (79%), against measurements that we had marked beforehand as weak. For the barriers against measured ones, most of which are of diffusion in the bulk and were set beside the inner hop's, in 15 cases (C, H, N and O), rev-vdW-DF2 was off by a mean 0.24 eV (18% of their mean size), and by 34% in the changes between them, which missed our mark. The first figure is 17% in RPBE, 19% in BEEF-vdW and 19% in r²SCAN+rVV10."], "members": [{"member": "1.3 on each nm²", "note": "The top before the deep state has a whole plane of the film shifted sideways by 0.3 Å, so its energy may depend on the slab's size.", "rev-vdW-DF2": 1.05, "RPBE": 1.05, "BEEF-vdW": 1.12, "r²SCAN+rVV10": 1.17}, {"member": "10.2 on each nm²", "note": "The deep state has a whole plane of the film shifted sideways by 0.3 Å, so its energy may depend on the slab's size. The top before the deep state has a whole plane of the film shifted sideways by 0.4 Å, so its energy may depend on the slab's size.", "rev-vdW-DF2": 1.29, "RPBE": 1.34, "BEEF-vdW": 1.54, "r²SCAN+rVV10": 1.48}], "agreement": {"margin": 0.05, "all methods": {"on_each_member's_sign": {"agree": 2, "disagree": 0}, "on_each_pair's_order": {"agree": 1, "disagree": 0}}, "RPBE against rev-vdW-DF2": {"on_each_member's_sign": {"agree": 2, "disagree": 0}, "on_each_pair's_order": {"agree": 1, "disagree": 0}, "mean_difference": 0.025, "mean_absolute_difference_as_percent_of_the_mean_size": 2.1, "mean_absolute_difference_in_changes_between_members_as_percent_of_their_mean_size": 20.8}, "BEEF-vdW against rev-vdW-DF2": {"on_each_member's_sign": {"agree": 2, "disagree": 0}, "on_each_pair's_order": {"agree": 1, "disagree": 0}, "mean_difference": 0.16, "mean_absolute_difference_as_percent_of_the_mean_size": 13.7, "mean_absolute_difference_in_changes_between_members_as_percent_of_their_mean_size": 75.0}, "r²SCAN+rVV10 against rev-vdW-DF2": {"on_each_member's_sign": {"agree": 2, "disagree": 0}, "on_each_pair's_order": {"agree": 1, "disagree": 0}, "mean_difference": 0.155, "mean_absolute_difference_as_percent_of_the_mean_size": 13.2, "mean_absolute_difference_in_changes_between_members_as_percent_of_their_mean_size": 29.2}}}, {"quantity": "the deep state's energy over that on the face, in eV", "methods_and_checks": ["Plane-wave PAW DFT in VASP 6.6.1, with its usual datasets at 450 eV. rev-vdW-DF2 made the structures, from the proposals of the learned potential PET-MAD. RPBE, BEEF-vdW and r²SCAN+rVV10 are single points on those, with all lengths scaled to each one's own lattice. The face is an ideal one, in a small cell with no other defect, and energies are electronic unless they say otherwise. The shallow zone is the first 2 to 3 Å under the face, and the deep one the next as many. The values are for one atom going under, while any others stay on the face. Our check against measurements, mostly quoted ones, had only lone atoms in pure metals, with no halogen and only two on a lattice site. It added the interstitials' zero-point energies. For the deepest H's energy against the enthalpy of solution in the bulk, in 14 cases (H), rev-vdW-DF2 was off by a mean 0.11 eV (24% of their mean size), and by 21% in the changes between them, which met our mark. The first figure is 42% in RPBE, 52% in BEEF-vdW and 23% in r²SCAN+rVV10. For the face's state against the deepest, beside the enthalpy of segregation, in 15 cases (C, S, Si and H), rev-vdW-DF2 was off by a mean 0.29 eV (23% of their mean size), and by 56% in the changes between them, which missed our mark. The first figure is 25% in RPBE, 25% in BEEF-vdW and 30% in r²SCAN+rVV10. Those on a lattice site were off by 0.70 eV (50%) and 0.75 eV (79%), against measurements that we had marked beforehand as weak. For the barriers against measured ones, most of which are of diffusion in the bulk and were set beside the inner hop's, in 15 cases (C, H, N and O), rev-vdW-DF2 was off by a mean 0.24 eV (18% of their mean size), and by 34% in the changes between them, which missed our mark. The first figure is 17% in RPBE, 19% in BEEF-vdW and 19% in r²SCAN+rVV10."], "members": [{"member": "1.3 on each nm²", "note": "The top before the deep state has a whole plane of the film shifted sideways by 0.3 Å, so its energy may depend on the slab's size.", "rev-vdW-DF2": 1.03, "RPBE": 1.03, "BEEF-vdW": 1.11, "r²SCAN+rVV10": 1.16}, {"member": "10.2 on each nm²", "note": "The deep state has a whole plane of the film shifted sideways by 0.3 Å, so its energy may depend on the slab's size. The top before the deep state has a whole plane of the film shifted sideways by 0.4 Å, so its energy may depend on the slab's size.", "rev-vdW-DF2": 1.31, "RPBE": 1.35, "BEEF-vdW": 1.58, "r²SCAN+rVV10": 1.5}], "agreement": {"margin": 0.05, "all methods": {"on_each_member's_sign": {"agree": 2, "disagree": 0}, "on_each_pair's_order": {"agree": 1, "disagree": 0}}, "RPBE against rev-vdW-DF2": {"on_each_member's_sign": {"agree": 2, "disagree": 0}, "on_each_pair's_order": {"agree": 1, "disagree": 0}, "mean_difference": 0.02, "mean_absolute_difference_as_percent_of_the_mean_size": 1.7, "mean_absolute_difference_in_changes_between_members_as_percent_of_their_mean_size": 14.3}, "BEEF-vdW against rev-vdW-DF2": {"on_each_member's_sign": {"agree": 2, "disagree": 0}, "on_each_pair's_order": {"agree": 1, "disagree": 0}, "mean_difference": 0.175, "mean_absolute_difference_as_percent_of_the_mean_size": 15.0, "mean_absolute_difference_in_changes_between_members_as_percent_of_their_mean_size": 67.9}, "r²SCAN+rVV10 against rev-vdW-DF2": {"on_each_member's_sign": {"agree": 2, "disagree": 0}, "on_each_pair's_order": {"agree": 1, "disagree": 0}, "mean_difference": 0.16, "mean_absolute_difference_as_percent_of_the_mean_size": 13.7, "mean_absolute_difference_in_changes_between_members_as_percent_of_their_mean_size": 21.4}}}, {"quantity": "the barrier from the face to the shallow state, in eV", "methods_and_checks": ["Plane-wave PAW DFT in VASP 6.6.1, with its usual datasets at 450 eV. rev-vdW-DF2 made the structures, from the proposals of the learned potential PET-MAD. RPBE, BEEF-vdW and r²SCAN+rVV10 are single points on those, with all lengths scaled to each one's own lattice. The face is an ideal one, in a small cell with no other defect, and energies are electronic unless they say otherwise. The shallow zone is the first 2 to 3 Å under the face, and the deep one the next as many. The values are for one atom going under, while any others stay on the face. Our check against measurements, mostly quoted ones, had only lone atoms in pure metals, with no halogen and only two on a lattice site. It added the interstitials' zero-point energies. For the deepest H's energy against the enthalpy of solution in the bulk, in 14 cases (H), rev-vdW-DF2 was off by a mean 0.11 eV (24% of their mean size), and by 21% in the changes between them, which met our mark. The first figure is 42% in RPBE, 52% in BEEF-vdW and 23% in r²SCAN+rVV10. For the face's state against the deepest, beside the enthalpy of segregation, in 15 cases (C, S, Si and H), rev-vdW-DF2 was off by a mean 0.29 eV (23% of their mean size), and by 56% in the changes between them, which missed our mark. The first figure is 25% in RPBE, 25% in BEEF-vdW and 30% in r²SCAN+rVV10. Those on a lattice site were off by 0.70 eV (50%) and 0.75 eV (79%), against measurements that we had marked beforehand as weak. For the barriers against measured ones, most of which are of diffusion in the bulk and were set beside the inner hop's, in 15 cases (C, H, N and O), rev-vdW-DF2 was off by a mean 0.24 eV (18% of their mean size), and by 34% in the changes between them, which missed our mark. The first figure is 17% in RPBE, 19% in BEEF-vdW and 19% in r²SCAN+rVV10."], "members": [{"member": "1.3 on each nm²", "note": "The top before the deep state has a whole plane of the film shifted sideways by 0.3 Å, so its energy may depend on the slab's size.", "rev-vdW-DF2": 1.34, "RPBE": 1.37, "BEEF-vdW": 1.35, "r²SCAN+rVV10": 1.48}, {"member": "10.2 on each nm²", "note": "The deep state has a whole plane of the film shifted sideways by 0.3 Å, so its energy may depend on the slab's size. The top before the deep state has a whole plane of the film shifted sideways by 0.4 Å, so its energy may depend on the slab's size.", "rev-vdW-DF2": 1.39, "RPBE": 1.45, "BEEF-vdW": 1.6, "r²SCAN+rVV10": 1.56}], "agreement": {"margin": 0.05, "all methods": {"on_each_member's_sign": {"agree": 2, "disagree": 0}, "on_each_pair's_order": {"agree": 0, "disagree": 0, "too_close_to_tell": 1}}, "RPBE against rev-vdW-DF2": {"on_each_member's_sign": {"agree": 2, "disagree": 0}, "on_each_pair's_order": {"agree": 0, "disagree": 0, "too_close_to_tell": 1}, "mean_difference": 0.045, "mean_absolute_difference_as_percent_of_the_mean_size": 3.3, "mean_absolute_difference_in_changes_between_members_as_percent_of_their_mean_size": null}, "BEEF-vdW against rev-vdW-DF2": {"on_each_member's_sign": {"agree": 2, "disagree": 0}, "on_each_pair's_order": {"agree": 0, "disagree": 0, "too_close_to_tell": 1}, "mean_difference": 0.11, "mean_absolute_difference_as_percent_of_the_mean_size": 8.1, "mean_absolute_difference_in_changes_between_members_as_percent_of_their_mean_size": null}, "r²SCAN+rVV10 against rev-vdW-DF2": {"on_each_member's_sign": {"agree": 2, "disagree": 0}, "on_each_pair's_order": {"agree": 0, "disagree": 0, "too_close_to_tell": 1}, "mean_difference": 0.155, "mean_absolute_difference_as_percent_of_the_mean_size": 11.4, "mean_absolute_difference_in_changes_between_members_as_percent_of_their_mean_size": null}}}, {"quantity": "the barrier from the shallow state to the deep state, in eV", "methods_and_checks": ["Plane-wave PAW DFT in VASP 6.6.1, with its usual datasets at 450 eV. rev-vdW-DF2 made the structures, from the proposals of the learned potential PET-MAD. RPBE, BEEF-vdW and r²SCAN+rVV10 are single points on those, with all lengths scaled to each one's own lattice. The face is an ideal one, in a small cell with no other defect, and energies are electronic unless they say otherwise. The shallow zone is the first 2 to 3 Å under the face, and the deep one the next as many. The values are for one atom going under, while any others stay on the face. Our check against measurements, mostly quoted ones, had only lone atoms in pure metals, with no halogen and only two on a lattice site. It added the interstitials' zero-point energies. For the deepest H's energy against the enthalpy of solution in the bulk, in 14 cases (H), rev-vdW-DF2 was off by a mean 0.11 eV (24% of their mean size), and by 21% in the changes between them, which met our mark. The first figure is 42% in RPBE, 52% in BEEF-vdW and 23% in r²SCAN+rVV10. For the face's state against the deepest, beside the enthalpy of segregation, in 15 cases (C, S, Si and H), rev-vdW-DF2 was off by a mean 0.29 eV (23% of their mean size), and by 56% in the changes between them, which missed our mark. The first figure is 25% in RPBE, 25% in BEEF-vdW and 30% in r²SCAN+rVV10. Those on a lattice site were off by 0.70 eV (50%) and 0.75 eV (79%), against measurements that we had marked beforehand as weak. For the barriers against measured ones, most of which are of diffusion in the bulk and were set beside the inner hop's, in 15 cases (C, H, N and O), rev-vdW-DF2 was off by a mean 0.24 eV (18% of their mean size), and by 34% in the changes between them, which missed our mark. The first figure is 17% in RPBE, 19% in BEEF-vdW and 19% in r²SCAN+rVV10."], "members": [{"member": "1.3 on each nm²", "note": "The top before the deep state has a whole plane of the film shifted sideways by 0.3 Å, so its energy may depend on the slab's size.", "rev-vdW-DF2": 0.33, "RPBE": 0.31, "BEEF-vdW": 0.34, "r²SCAN+rVV10": 0.33}, {"member": "10.2 on each nm²", "note": "The deep state has a whole plane of the film shifted sideways by 0.3 Å, so its energy may depend on the slab's size. The top before the deep state has a whole plane of the film shifted sideways by 0.4 Å, so its energy may depend on the slab's size.", "rev-vdW-DF2": 0.47, "RPBE": 0.44, "BEEF-vdW": 0.48, "r²SCAN+rVV10": 0.47}], "agreement": {"margin": 0.05, "all methods": {"on_each_member's_sign": {"agree": 2, "disagree": 0}, "on_each_pair's_order": {"agree": 1, "disagree": 0}}, "RPBE against rev-vdW-DF2": {"on_each_member's_sign": {"agree": 2, "disagree": 0}, "on_each_pair's_order": {"agree": 1, "disagree": 0}, "mean_difference": -0.025, "mean_absolute_difference_as_percent_of_the_mean_size": 6.2, "mean_absolute_difference_in_changes_between_members_as_percent_of_their_mean_size": 7.1}, "BEEF-vdW against rev-vdW-DF2": {"on_each_member's_sign": {"agree": 2, "disagree": 0}, "on_each_pair's_order": {"agree": 1, "disagree": 0}, "mean_difference": 0.01, "mean_absolute_difference_as_percent_of_the_mean_size": 2.5, "mean_absolute_difference_in_changes_between_members_as_percent_of_their_mean_size": 0.0}, "r²SCAN+rVV10 against rev-vdW-DF2": {"on_each_member's_sign": {"agree": 2, "disagree": 0}, "on_each_pair's_order": {"agree": 1, "disagree": 0}, "mean_difference": 0.0, "mean_absolute_difference_as_percent_of_the_mean_size": 0.0, "mean_absolute_difference_in_changes_between_members_as_percent_of_their_mean_size": 0.0}}}]}